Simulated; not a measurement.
{"material": "I4/mcm W₂B(211) on Im-3m Ta(110)", "family": "joints between two conductors", "design": {"substrate": "Ta", "film": "W2B", "fit": 1}, "method": "One abrupt interface between two stoichiometric slabs in vacuum, at 0 K, with the film strained to the substrate. Indices are on the axes of each space group's standard setting. Each crystal was relaxed beforehand in r²SCAN+rVV10 in VASP. The learned potential PET-MAD ranked its faces and endings, and with D3 chose the arrangement, and but for magnetic metals and some other magnets set the film's thinning and inner displacements and each slab's far face, which DFT holds as they are. r²SCAN+rVV10 in our DFT code (PAW, 480 eV, dipole correction) relaxed up to 6 Å on each side of the interface, and the same atoms of each slab alone, for up to three pairs of endings. The values are those of the pair with the highest work of separation less the cost of its two cuts, which is the potential's less what the bare slabs gain in DFT.", "check_against_measurements": {"summary": "The works were compared with published values for 30 pairs. The 6 pairs of solid elements, whose values rest on estimated surface energies, were 0.27 J/m² off (root mean square), but the 24 of a metal on a carbide, nitride or boride, mostly measured as liquid drops and then raised by 28% (the median by which the solid metals' calculated surface energies exceed their liquids' measured surface tensions), were 1.3 J/m² too high on average, and their differences hardly beat predicting none (1.15 against 1.26 J/m²). The work functions of 41 faces, nearly all of elements, were 0.31 eV off, and 0.11 eV too low on average. Works between other compounds, and the distance, are unchecked. About a fifth of the library was added after this comparison: most of its magnets, ordered alloys and semimetals, every crystal of over 24 atoms, and those with Pr, Nd or a noble gas.", "properties": {"work of separation": {"bar": "missed, with an error in a change of 1.18 J/m², against a bar of 0.45 and 1.44 for predicting no change", "least_change_taken_as_resolved": "1.45 J/m²"}, "contact potential": {"bar": "missed, with an error in a change of 0.41 eV, against a bar of 0.30 and 0.82 for predicting no change", "least_change_taken_as_resolved": "0.45 eV"}}}, "warnings": ["Nothing tests how far the two crystals would react in time, or whether this interface could be grown. Other faces, endings or oxygen contents can give very different values."], "substrate": {"formula": "Ta", "space_group": "Im-3m", "lattice_lengths_A": [3.294, 3.294, 3.294], "face": "(110)", "cells_in_the_ending": 1, "outer_planes_before_relaxing": "Ta, Ta at 2.3 Å", "bare_work_function_eV": 4.95}, "film": {"formula": "W2B", "space_group": "I4/mcm", "lattice_lengths_A": [5.542, 5.542, 4.753], "face": "(211)", "cells_in_the_ending": 1, "outer_planes_before_relaxing": "WB, W₂ at 0.5 Å, WB at 1.0 Å, WB at 2.3 Å", "on_the_relaxed_bare_face": "each element's outermost atom lies at a depth of 0.0 Å for B and 0.2 Å for W", "note": "The lattice lengths are the unstrained crystal's, and the bare levels the strained film's.", "bare_work_function_eV": 4.85}, "fit": "2 cells of W₂B(211) on 9 of Ta(110), with [1-1-1] along [1-10], in 69.1 Å² and 117 atoms; the film is strained by +3.8% and +0.1% in the plane and −0.9% along its normal", "values": {"work_of_separation_J_per_m2": 6.05, "shortest_distance_across_A": 2.24, "contact_potential_eV": -0.11}, "standard_errors": {}, "definitions": {"work_of_separation_J_per_m2": "The energy to part the interface into two relaxed slabs, with the film still strained.", "shortest_distance_across_A": "The shortest distance between an atom of the substrate and one of the film.", "contact_potential_eV": "The film's work function less the substrate's, on the bare faces that join."}, "search": ["the learned potential PET-MAD, with D3's dispersion, relaxed 32 placings, and has a work of separation of 6.35 J/m² for this one", "W₂B ends, before relaxing and in one cell of its face, in WB, W₂ at 0.5 Å, WB at 1.0 Å, WB at 2.3 Å"], "other_endings": [], "bonding": "shortest distance across 2.24 Å (B–Ta, the film's atom first); contacts within 1.17 times their covalent radii and 0.7 Å of both atoms' shortest: B–Ta 10.1 per nm² at 2.24–2.61 Å, W–Ta 33.3 per nm² at 2.56–3.31 Å", "structure": {"cell_A": [[-3.804, 2.69, 0.0], [-10.46, -10.758, 0.0], [0.0, 0.0, 35.84]], "symbols": "Ta Ta Ta Ta Ta Ta Ta Ta Ta Ta Ta Ta Ta Ta Ta Ta Ta Ta Ta Ta Ta Ta Ta Ta Ta Ta Ta Ta Ta Ta Ta Ta Ta Ta Ta Ta Ta Ta Ta Ta Ta Ta Ta Ta Ta B W W W W B B W W W W B B W W W W B B W W W W B B W W W W B B W W W W B B W W W W B B W W W W B B W W W W B B W W W W B B W W W W B B W W W W B", "substrate_atoms": 45, "positions_from_the_learned_potential_A": [[-11.41, -8.07, 6.53], [-10.46, -6.72, 8.74], [-11.41, -8.07, 11.1], [-10.39, -6.75, 13.47], [-11.34, -8.12, 15.73], [-8.56, -8.07, 6.53], [-7.61, -6.72, 8.74], [-8.56, -8.07, 11.1], [-7.57, -6.79, 13.45], [-8.29, -8.17, 16.04], [-9.51, -5.38, 6.53], [-8.56, -4.04, 8.74], [-9.51, -5.38, 11.1], [-8.53, -4.07, 13.38], [-9.19, -5.36, 15.74], [-6.66, -5.38, 6.53], [-5.71, -4.04, 8.74], [-6.66, -5.38, 11.1], [-5.71, -4.03, 13.35], [-6.45, -5.3, 15.62], [-7.61, -2.69, 6.53], [-6.66, -1.35, 8.74], [-7.61, -2.69, 11.1], [-6.69, -1.29, 13.42], [-7.57, -2.71, 15.68], [-4.75, -2.69, 6.53], [-3.8, -1.35, 8.74], [-4.75, -2.69, 11.1], [-3.84, -1.29, 13.41], [-4.88, -2.6, 15.6], [-5.7, -0.0, 6.53], [-4.75, 1.34, 8.74], [-5.71, -0.0, 11.1], [-4.81, 1.35, 13.47], [-5.99, -0.03, 15.97], [-2.85, -0.0, 6.53], [-1.9, 1.34, 8.74], [-2.85, 0.0, 11.1], [-1.93, 1.32, 13.44], [-3.07, 0.06, 15.78], [-3.8, 2.69, 6.53], [-9.51, -9.41, 8.74], [0.0, 0.0, 11.1], [-9.45, -9.42, 13.52], [-0.11, 0.02, 15.76], [-6.59, -6.01, 29.31], [-6.37, -1.72, 29.07], [-8.19, -4.27, 28.96], [-8.76, -6.95, 28.84], [-5.27, -4.18, 28.64], [-10.36, -5.08, 28.9], [-10.43, -7.71, 27.2], [-6.52, -6.03, 27.03], [-12.05, -5.88, 26.84], [-7.43, -3.21, 26.78], [-9.17, -5.72, 26.5], [-5.22, -4.09, 26.31], [-9.07, -3.77, 25.08], [-5.19, -2.2, 24.93], [-6.95, -4.73, 24.62], [-7.44, -7.37, 24.58], [-7.8, -1.82, 24.23], [-9.14, -5.76, 24.05], [-9.17, -7.87, 22.97], [-9.08, -3.74, 22.78], [-10.86, -6.22, 22.45], [-6.1, -3.53, 22.37], [-7.89, -6.02, 22.08], [-7.78, -1.85, 21.88], [-7.85, -4.09, 20.68], [-9.17, -7.89, 20.6], [-5.69, -5.04, 20.21], [-10.07, -5.0, 20.24], [-6.5, -2.21, 19.87], [-7.93, -5.86, 19.79], [-11.8, -5.69, 18.55], [-7.83, -4.03, 18.26], [-9.62, -6.57, 18.12], [-4.83, -3.91, 17.95], [-6.76, -6.49, 17.88], [-6.36, -2.02, 17.57], [-1.36, -0.63, 29.31], [-11.6, -7.1, 29.07], [-2.96, 1.11, 28.96], [-3.53, -1.57, 28.84], [-10.5, -9.56, 28.64], [-5.13, 0.3, 28.9], [-5.2, -2.33, 27.2], [-1.29, -0.65, 27.03], [-6.82, -0.51, 26.84], [-12.66, -8.59, 26.78], [-3.94, -0.34, 26.5], [-10.45, -9.47, 26.31], [-3.84, 1.61, 25.08], [-10.42, -7.58, 24.93], [-1.72, 0.65, 24.62], [-2.21, -2.0, 24.58], [-13.03, -7.2, 24.23], [-3.91, -0.38, 24.05], [-3.94, -2.49, 22.97], [-3.85, 1.64, 22.78], [-5.63, -0.87, 22.43], [-11.36, -8.89, 22.41], [-2.65, -0.67, 22.09], [-13.04, -7.15, 21.96], [-2.6, 1.23, 20.7], [-3.88, -2.56, 20.55], [-0.44, 0.31, 20.29], [-4.78, 0.32, 20.23], [-11.8, -7.56, 20.0], [-2.62, -0.52, 19.79], [-6.42, -0.36, 18.44], [-2.45, 1.38, 18.27], [-4.19, -1.22, 18.07], [-10.1, -9.26, 18.1], [-1.31, -1.09, 17.92], [-11.76, -7.36, 17.8]], "relaxed_positions_A": [[-11.41, -8.07, 6.53], [-10.46, -6.72, 8.74], [-11.41, -8.07, 11.1], [-10.39, -6.75, 13.45], [-11.4, -8.14, 15.72], [-8.56, -8.07, 6.53], [-7.61, -6.72, 8.74], [-8.56, -8.07, 11.1], [-7.56, -6.81, 13.4], [-8.27, -8.16, 16.03], [-9.51, -5.38, 6.53], [-8.56, -4.04, 8.74], [-9.51, -5.38, 11.1], [-8.52, -4.08, 13.34], [-9.19, -5.37, 15.7], [-6.66, -5.38, 6.53], [-5.71, -4.04, 8.74], [-6.66, -5.38, 11.1], [-5.7, -4.03, 13.33], [-6.47, -5.34, 15.61], [-7.61, -2.69, 6.53], [-6.66, -1.35, 8.74], [-7.61, -2.69, 11.1], [-6.69, -1.29, 13.39], [-7.57, -2.71, 15.68], [-4.75, -2.69, 6.53], [-3.8, -1.35, 8.74], [-4.75, -2.69, 11.1], [-3.85, -1.28, 13.41], [-4.89, -2.6, 15.61], [-5.7, -0.0, 6.53], [-4.75, 1.34, 8.74], [-5.71, 0.0, 11.1], [-4.84, 1.38, 13.46], [-6.0, -0.01, 15.97], [-2.85, -0.0, 6.53], [-1.9, 1.34, 8.74], [-2.85, 0.0, 11.1], [-1.96, 1.34, 13.41], [-3.08, 0.09, 15.77], [-3.8, 2.69, 6.53], [-9.51, -9.41, 8.74], [0.0, 0.0, 11.1], [-9.47, -9.42, 13.5], [-0.14, 0.03, 15.76], [-6.58, -5.98, 29.31], [-6.35, -1.69, 29.07], [-8.17, -4.24, 28.96], [-8.74, -6.91, 28.84], [-5.26, -4.15, 28.64], [-10.35, -5.04, 28.9], [-10.42, -7.68, 27.2], [-6.5, -6.0, 27.03], [-12.03, -5.85, 26.84], [-7.42, -3.18, 26.78], [-9.15, -5.68, 26.5], [-5.21, -4.06, 26.31], [-9.05, -3.74, 25.08], [-5.18, -2.16, 24.93], [-6.94, -4.7, 24.62], [-7.42, -7.34, 24.58], [-7.79, -1.79, 24.23], [-9.12, -5.72, 24.05], [-9.16, -7.84, 22.97], [-9.07, -3.7, 22.78], [-10.87, -6.2, 22.46], [-6.07, -3.51, 22.38], [-7.87, -5.99, 22.06], [-7.76, -1.85, 21.87], [-7.84, -4.06, 20.68], [-9.15, -7.88, 20.59], [-5.68, -5.03, 20.22], [-10.05, -4.98, 20.23], [-6.5, -2.18, 19.87], [-7.93, -5.86, 19.78], [-11.79, -5.67, 18.54], [-7.79, -4.03, 18.25], [-9.61, -6.56, 18.11], [-4.85, -3.89, 17.95], [-6.74, -6.48, 17.89], [-6.37, -2.02, 17.57], [-1.35, -0.6, 29.31], [-11.58, -7.07, 29.07], [-2.94, 1.14, 28.96], [-3.51, -1.53, 28.84], [-10.49, -9.53, 28.64], [-5.12, 0.34, 28.9], [-5.19, -2.3, 27.2], [-1.27, -0.62, 27.03], [-6.8, -0.47, 26.84], [-12.65, -8.56, 26.78], [-3.92, -0.3, 26.5], [-10.44, -9.44, 26.31], [-3.82, 1.64, 25.08], [-10.41, -7.54, 24.93], [-1.71, 0.68, 24.62], [-2.19, -1.96, 24.58], [-13.02, -7.17, 24.23], [-3.89, -0.34, 24.05], [-3.93, -2.46, 22.97], [-3.84, 1.68, 22.78], [-5.64, -0.85, 22.43], [-11.33, -8.87, 22.4], [-2.64, -0.65, 22.08], [-13.02, -7.15, 21.94], [-2.58, 1.27, 20.69], [-3.87, -2.55, 20.57], [-0.43, 0.31, 20.3], [-4.76, 0.33, 20.23], [-11.79, -7.54, 19.99], [-2.61, -0.5, 19.79], [-6.42, -0.33, 18.47], [-2.42, 1.38, 18.25], [-4.18, -1.21, 18.08], [-10.09, -9.25, 18.09], [-1.29, -1.09, 17.92], [-11.74, -7.37, 17.79]], "largest_force_eV_per_A": 0.042}, "run_times": ["structure search with the learned potential PET-MAD and D3 (117 atoms): 141 s on 16 vCPUs (Intel Xeon).", "r²SCAN+rVV10 relaxation of a slab in our DFT code, 3 runs (45 to 117 atoms): 71 to 454 s each on 16 vCPUs (AMD EPYC, Intel Xeon).", "r²SCAN+rVV10 single point of a slab in our DFT code, 3 runs (45 to 117 atoms): 37 to 212 s each on 16 vCPUs (AMD EPYC, Intel Xeon)."]}